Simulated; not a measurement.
{"formula": "InGa3P4", "space_group": "P-43m", "property": "point defect", "of": {"defect": "Er on In's site"}, "method": {"name": "r²SCAN supercell at one k-point, searched from several starting structures in PBEsol, corrected for its size, and set against HSE06's band edges, with the 4f electrons of Er held in the core, as many as Er³⁺ has", "program": "VASP 6.6.1, with our DFT code for the band edges and the permittivity, and pydefect 0.10.1 for the correction", "known_error": "This sort of defect wasn't checked systematically, but donors' levels deeper than 0.1 eV were 0.4 eV from measured ones on average, and anion vacancies' 0.6 eV; any level at which the 4f shell of Er gains or loses an electron is missing, and so is any charge that needs one; formation energies were 0.5 eV off for Schottky and Frenkel pairs, nearly all in halides, and a like calculation of neutral oxygen vacancies was 0.8 eV off."}, "notes": ["The 4f electrons of Er are held in the core, so any band edge, level or trapping that they would bring is left out.", "The remaining notes are on the crystal's structure and ground state.", "The gap in r²SCAN is typically 20 to 30% too narrow, by our tests."], "caution": "Some of these results are doubtful; see the notes after them.", "structure": {"cell": {"a": 5.566}, "sites": [["In", "1a", 0, 0, 0], ["Ga", "3c", 0, 0.5, 0.5], ["P", "4e", 0.2602, 0.2602, 0.2602]], "relaxed_in": "r²SCAN", "starting_structure": "an ordered model of a disordered alloy, made by putting other elements into a structure from the Materials Project or the Crystallography Open Database and relaxing it with the learned potential PET-OMat"}, "values": {"host_band_gap_eV": 2.04, "stable_charges": [0], "transition_levels": [], "formation_energy_with_fermi_level_at_valence_band_top_eV": {"+1": 2.73, "0": 2.16, "-1": 4.68}, "formation_energy_with_fermi_level_in_mid_gap_eV": 2.16, "growth_for_these_energies": {"favours_the_defect": "most", "chemical_potentials_from_elements_at_0_K_eV": {"Er": -3.71, "In": -0.73}, "in_equilibrium_with": ["the phases into which the crystal would decompose, in its place", "solid GaP from the Materials Project", "solid ErP from the Materials Project"]}}, "ground_state": {"method": "r²SCAN", "program": "our DFT code", "energy_above_hull_meV_per_atom": 25, "magnetic_order": "none"}, "repeats": [{"of": "the study of a defect", "report": ["With r²SCAN, our DFT code recomputed the charge states that are stable or nearly so, on VASP's structures, with other PAW files and elemental energies. The conditions of growth, the permittivity and HSE06's shift of the band edges weren't recomputed. Our DFT code's orbitals weren't examined, so VASP's runs decide which states count, and which of them move with a band edge. The f projector that our DFT code uses for Er was set by agreement with VASP, so this repeat isn't wholly independent. VASP's values are in brackets. Counting from the valence-band top, it has no level in the gap. The defect's formation energy in mid-gap is 2.18 eV (2.16 eV).", "VASP finds no donor level, and the states that our DFT code repeated give none. VASP finds no acceptor level, and the states that our DFT code repeated give none."], "run_times": {"this_calculation": ["Our DFT code, r²SCAN single point, 2 runs (48 atoms, 1 k-point): 13 to 14 s each on 4 vCPUs (AMD EPYC).", "Our DFT code, r²SCAN single point with band energies (8 atoms, 108 k-points, bands at 26 k-points): 8 s on 4 vCPUs (AMD EPYC).", "Together these used 2.3 vCPU-minutes."]}}], "notes_on_the_results": {"notes": ["Charges from +2 to −4 were calculated, in a supercell of 48 atoms whose images lie 9.6 Å apart. There, at one mean-value k-point, away from Γ, VASP relaxed 22 defect structures with PBEsol, and then, with r²SCAN, the best at each charge that the defect held. A relaxation stops, often at its first step in the second functional, once it is predicted to gain under 4 meV more in the first or 8 meV in the second, and that gain is counted. One that runs out of steps may have up to 50 meV left. The size correction (after Kumagai and Oba) uses a static permittivity of 11.9.", "Aligned by the mean electrostatic potential, HSE06's valence-band top lies 0.25 eV below r²SCAN's, and its conduction-band bottom 0.20 eV above r²SCAN's, whose gap is 1.59 eV with the supercell's settings. Unless it is said below, a deep level stays put while those edges move, so its depth changes by that edge's shift.", "The defect is neutral at every Fermi level, with no level in the gap. No negative state was found to be stable in the gap (though the crossing (0/−1) lies only 0.48 eV inside the conduction band).", "At a charge of 0, it has 4 P at 2.63 Å, where In had 4 P at 2.51 Å.", "These energies put the crystal 25 meV per atom above its competing phases of other formulas, which is within the functional's error, so it is taken as level with them, which narrows the chemical potentials' range or fixes them.", "With the Fermi level at the valence-band top, the formation energy is 3.60 eV at a charge of +2, 7.42 eV at −2, 10.44 eV at −3 and 13.59 eV at −4. By these runs those charges are never stable, and in a larger cell the defect may not keep them.", "At a charge of +1 and −1, where it isn't stable, the last carriers may be the band's own, which only so small a cell holds near the defect. An electron that might trap itself beside it wasn't sought. Only the nearest neighbours are listed, so longer bonds may be left out."]}, "run_times": {"this_property": ["Our DFT code, r²SCAN single point (8 atoms, 54 k-points): 6 s on 4 vCPUs (AMD EPYC).", "Our DFT code, HSE06 single point with band energies (8 atoms, 54 k-points, bands at 1 k-point): 13 s on 16 vCPUs (AMD EPYC).", "Our DFT code, r²SCAN single point with band energies (8 atoms, 108 k-points, bands at 4 k-points): 6 s on 4 vCPUs (AMD EPYC).", "Our DFT code, r²SCAN DFPT Γ-point phonons, permittivity and Born charges with their ground state (8 atoms, 5×5×5 k-mesh, 7×7×7 k-mesh for the density and further k-points of its own for the field's response): 20 s on 16 vCPUs (AMD EPYC).", "pydefect, finite-size charge corrections, 29 runs: 2 s each on 4 vCPUs, summing to 58 s.", "Its runs, timed or not, include those on the perfect crystal, and any on an element, but not those behind its hull of competing phases."]}}